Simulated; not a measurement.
{"formula": "HfTe2", "space_group": "P-3m1", "property": "relaxed structure and ground state", "method": {"name": "optB86b-vdW", "program": "VASP 6.6.1", "in_general": "The crystal is relaxed with density functional theory in VASP, a plane-wave PAW code, using optB86b-vdW, a nonlocal van der Waals functional, with spin. DFT starts from a learned potential's guess (PET-MAD or PET-OMat) where that lies near the starting structure, and from the starting structure too where the guess goes far. A few collinear magnetic orders are tried wherever a moment survives, and the relaxation keeps the starting symmetry unless such an order lowers it. All this is at 0 K, for perfectly ordered crystals, without zero-point energy, spin–orbit coupling or a Hubbard U. VASP gives the energies, forces and stresses, and our own optimiser moves the atoms and the cell, with the stress corrected for the finite cutoff."}, "structure": {"cell": {"a": 3.926, "c": 6.695}, "sites": [["Hf", "1a", 0, 0, 0], ["Te", "2d", "1/3", "2/3", 0.266]], "relaxed_in": "optB86b-vdW", "starting_structure": "a calculated one from the Materials Project", "before_relaxation": {"space_group": "P-3m1", "cell": {"a": 3.992, "c": 7.032}, "sites": [["Hf", "1a", 0, 0, 0], ["Te", "2d", "1/3", "2/3", 0.2473]]}}, "values": {"volume_Å3_per_atom": 29.79, "density_g_per_cm3": 8.06, "formation_energy_eV_per_atom": -0.816, "band_gap_eV": 0.0, "magnetic_order": "none"}, "notes_on_the_results": {"notes": ["Relaxed HfTe₂: space group P-3m1, 3 atoms in the primitive cell, 29.79 Å³ per atom, 8.06 g/cm³", "Neighbours: Hf has 6 Te at 2.88 Å [HfTe₆ octahedron, angles 86 to 94°]. Te has 3 Hf at 2.88 Å. The shortest Hf–Hf distance is 3.93 Å.", "The strongest bonds, judged by their lengths, form layers, and the shortest contact between those is Te–Te at 3.87 Å.", "Formation energy: −0.816 eV per atom, from hcp Hf (space group P6_3/mmc) and trigonal Te (space group P3_121).", "Magnetism: no moments. No lower state came from starting with parallel spins.", "Band gap (optB86b-vdW): none, as the valence and conduction bands overlap, by at least 0.69 eV. The density of states at the Fermi level, averaged over about 0.1 eV, is 0.29 per eV per atom."]}, "run_times": {"this_calculation": ["VASP, optB86b-vdW single point, 3 runs (3 atoms, light settings): from 18 s (320 k-points) to 46 s (320 k-points, spin-polarised) on 16 vCPUs (AMD EPYC), summing to 83 s.", "The learned potential PET-OMat, finite-difference Hessian to precondition DFT's relaxation, 2 runs (3 atoms): 9 to 10 s each on 4 vCPUs (AMD EPYC).", "VASP, optB86b-vdW relaxation, 2 runs (3 atoms): 1.8 min (243 k-points, 6 steps) and 2.5 min (1,536 k-points, 3 steps) on 16 vCPUs.", "VASP, optB86b-vdW single point with band energies (3 atoms, 576 k-points, bands at 634 k-points): 78 s on 16 vCPUs (AMD EPYC).", "Together these used 1.9 vCPU-hours."]}}